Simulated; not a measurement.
{"formula": "KErS2", "space_group": "R-3m", "property": "large polarons", "method": {"name": "r²SCAN+rVV10, by Fröhlich's model and Feynman's solution of it, from the band masses, the Born charges and the vibrations at Γ, with the response to a field in r²SCAN", "program": "our DFT code", "known_error": "In our tests on six simple semiconductors and halides, the electrons' coupling lay within 20% of the value that follows from measurements in five (listed by Devreese, arXiv:cond-mat/0004497) and was half of it in CuCl (whose measured phonon we took from memory), and holes, edges of d or f bands and compounds of Pb, Bi or Po weren't tested; none of those tests used our PAW files with 4f in the core."}, "notes": ["With 4f held in the core, the band edges are those of the other electrons, and the real crystal may have a 4f level between them.", "Masses are in electron masses, at the polar phonons' energy from each band edge, and α is the Fröhlich coupling. The model leaves out short-range forces, which can trap a carrier whatever its α.", "Here k is in the reciprocal vectors of the cell that is given.", "The remaining notes are on the crystal's structure and ground state.", "Er is calculated as trivalent, with its 4f electrons held in the core, so their moment and levels are left out. Its PAW file is pslibrary's, regenerated with an added f projector that was set by agreement with VASP.", "The gap in r²SCAN+rVV10 is usually too narrow, but the 4f levels that are left out, above all Pr's and Tb's, can really lie inside a wide gap, and make the real one narrower still."], "values": {"electron_frohlich_coupling": 1.9, "electron_polaron_binding_meV": 71, "electron_polaron_mass_m_e": 0.8, "hole_frohlich_coupling": 2.2, "hole_polaron_binding_meV": 82, "hole_polaron_mass_m_e": 1.3, "mean_longitudinal_polar_phonon_meV": 36}, "structure": {"cell": {"a": 3.978, "c": 21.777}, "sites": [["K", "3a", 0, 0, 0], ["Er", "3b", 0, 0, 0.5], ["S", "6c", 0, 0, 0.2341]], "relaxed_in": "r²SCAN+rVV10", "starting_structure": "a measured one from the Crystallography Open Database"}, "ground_state": {"method": "r²SCAN+rVV10", "program": "our DFT code", "energy_above_hull_meV_per_atom": 0, "magnetic_order_without_4f_moments": "none"}, "notes_on_the_results": {"notes": ["ε∞ is 4.49 and ε₀ is 10.8, and 1/ε∞ − 1/ε₀, as a mean over directions, is 0.128. The longitudinal polar modes that screen most lie at about 38 meV.", "Electrons, at the zone-boundary point k = (0, 0.5, 1): the conductivity mass is 0.52, and α uses ⟨√m⟩² = 0.59. Summed over the polar modes, α is 1.90, and with a mean phonon of 36 meV the length √(ħ/2mω) is 13.3 Å. The polaron is bound by 70.8 meV, and its mass is 0.80. With the band's anisotropy, the coupling is taken to add to the polaron's mass as α = 2.18 would in a round band. By direction and band, the masses run from about 0.31 to 1.7 or more, so one mass stands for them only roughly.", "Holes, at Γ: the conductivity mass is 0.76, and α uses ⟨√m⟩² = 0.80, over 2 bands. Summed over the polar modes, α is 2.20, and with a mean phonon of 36 meV the length √(ħ/2mω) is 11.5 Å. The polaron is bound by 82.4 meV, and its mass is 1.3. With the band's anisotropy, the coupling is taken to add to the polaron's mass as α = 2.56 would in a round band. The bands' mixing, which is left out, would make the polaron heavier. By direction and band, the masses run from about 0.25 to 2.5 or more, so one mass stands for them only roughly."]}, "run_times": {"this_property": ["Our DFT code, r²SCAN+rVV10 finite-difference Γ-point phonons with their ground state (4 atoms, 108 k-points): 3.2 min on 4 vCPUs (AMD EPYC).", "Our DFT code, r²SCAN DFPT permittivity and Born charges with their ground state (4 atoms, 108 k-points, 256-point k-mesh for the field's response in a reduced basis, 400-point k-mesh for the sum of the electric susceptibility): 85 s on 4 vCPUs (AMD EPYC).", "Our DFT code, r²SCAN+rVV10 single point with band energies, 2 runs (4 atoms, 108 k-points): 6 s (bands at 98 k-points) and 6 s (bands at 56 k-points) on 4 vCPUs (AMD EPYC).", "Together these used 19 vCPU-minutes."]}}